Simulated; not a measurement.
{"formula": "Rb2SnSi3O9", "space_group": "P6_3/m", "property": "infrared spectrum", "method": {"name": "r²SCAN, from the harmonic vibrations at Γ and the Born charges", "program": "dft", "known_error": "In our tests of r²SCAN on 200 measured infrared and Raman lines of 41 crystals, half of the frequencies were within 1.6% and nine in ten within 7%, soft ones worst, but no intensity was compared with a measurement."}, "notes": ["By symmetry, the optical modes are 8Ag + 6E1g + 8E2g, seen in Raman spectra alone; 6Au + 8E1u, seen in infrared spectra alone; and 6Bg + 9Bu + 7E2u, seen in neither.", "Only a few kinds of bond are examined in naming a mode's motion, so it may also stretch others.", "The lines are at their harmonic, transverse frequencies. Stability away from Γ wasn't calculated. Intensities are areas, averaged over directions and for a mole of the formula as it's written. A relative one has the largest as 100, and is null where symmetry forbids the line. Brackets give the direction of the field that is absorbed. Only the main shares of the kinetic energy are given.", "The values leave out spin–orbit coupling.", "The remaining notes are on the crystal's structure and ground state.", "The gap in r²SCAN is typically 20 to 30% too narrow, by our tests."], "caution": "Some of these results are doubtful; see the notes after them.", "structure": {"cell": {"a": 7.002, "c": 10.079}, "sites": [["Rb", "4f", "1/3", "2/3", 0.0595], ["Sn", "2b", 0, 0, 0], ["Si", "6h", 0.3834, 0.1369, 0.25], ["O", "6h", 0.4959, 0.4073, 0.25], ["O", "12i", 0.0322, 0.7769, 0.6141]], "relaxed_in": "r²SCAN", "starting_structure": "a measured one from the Crystallography Open Database"}, "values": {"infrared_active_lines": 14, "strongest_line_cm-1": 960, "its_intensity_km_per_mol": 2918, "total_intensity_km_per_mol": 9983, "highest_polar_longitudinal_frequency_cm-1": 1139, "lines": [{"frequency_cm-1": 71, "symmetry": "Bg", "relative_intensity": null, "raman_active": false, "kinetic_energy": "Rb 99%"}, {"frequency_cm-1": 71, "symmetry": "E2u", "relative_intensity": null, "raman_active": false, "kinetic_energy": "Rb 95%"}, {"frequency_cm-1": 80, "symmetry": "E1g", "relative_intensity": null, "raman_active": true, "kinetic_energy": "Rb 79%, O 18%"}, {"frequency_cm-1": 85, "symmetry": "Ag", "relative_intensity": null, "raman_active": true, "kinetic_energy": "Rb 99%"}, {"frequency_cm-1": 86, "symmetry": "E2g", "relative_intensity": null, "raman_active": true, "kinetic_energy": "Rb 95%"}, {"frequency_cm-1": 86, "symmetry": "Au (∥ c)", "relative_intensity": 1, "raman_active": false, "kinetic_energy": "Rb 66%"}, {"frequency_cm-1": 91, "symmetry": "Bu", "relative_intensity": null, "raman_active": false, "kinetic_energy": "Rb 96%"}, {"frequency_cm-1": 97, "symmetry": "E1u (⊥ c)", "relative_intensity": 5, "raman_active": false, "kinetic_energy": "Rb 67%"}, {"frequency_cm-1": 106, "symmetry": "E1g", "relative_intensity": null, "raman_active": true, "kinetic_energy": "O 69%, Rb 21%", "motion": "turns Si₃O₉ groups"}, {"frequency_cm-1": 132, "symmetry": "E2u", "relative_intensity": null, "raman_active": false, "kinetic_energy": "O 52%, Sn 42%"}, {"frequency_cm-1": 141, "symmetry": "Bg", "relative_intensity": null, "raman_active": false, "kinetic_energy": "O 91%", "motion": "bends Si₃O₉ groups"}, {"frequency_cm-1": 158, "symmetry": "E2g", "relative_intensity": null, "raman_active": true, "kinetic_energy": "O 59%, Si 36%", "motion": "shifts Si₃O₉ groups"}, {"frequency_cm-1": 180, "symmetry": "Ag", "relative_intensity": null, "raman_active": true, "kinetic_energy": "O 72%, Si 26%", "motion": "turns Si₃O₉ groups"}, {"frequency_cm-1": 182, "symmetry": "Bu", "relative_intensity": null, "raman_active": false, "kinetic_energy": "O 43%, Sn 34%, Si 20%", "motion": "turns Si₃O₉ groups"}, {"frequency_cm-1": 183, "symmetry": "E2u", "relative_intensity": null, "raman_active": false, "kinetic_energy": "O 65%, Sn 26%"}, {"frequency_cm-1": 186, "symmetry": "Au (∥ c)", "relative_intensity": 0, "raman_active": false, "kinetic_energy": "O 97%", "motion": "bends Si₃O₉ groups"}, {"frequency_cm-1": 207, "symmetry": "E1g", "relative_intensity": null, "raman_active": true, "kinetic_energy": "O 98%", "motion": "bends Si₃O₉ groups"}, {"frequency_cm-1": 213, "symmetry": "E2u", "relative_intensity": null, "raman_active": false, "kinetic_energy": "O 75%"}, {"frequency_cm-1": 220, "symmetry": "E1u (⊥ c)", "relative_intensity": 5, "raman_active": false, "kinetic_energy": "O 44%, Sn 37%, Si 19%"}, {"frequency_cm-1": 243, "symmetry": "Bg", "relative_intensity": null, "raman_active": false, "kinetic_energy": "O 75%, Si 25%", "motion": "shifts Si₃O₉ groups"}, {"frequency_cm-1": 245, "symmetry": "Au (∥ c)", "relative_intensity": 18, "raman_active": false, "kinetic_energy": "Sn 51%, O 45%"}, {"frequency_cm-1": 255, "symmetry": "Bu", "relative_intensity": null, "raman_active": false, "kinetic_energy": "Sn 57%, O 26%, Si 16%"}, {"frequency_cm-1": 282, "symmetry": "E2g", "relative_intensity": null, "raman_active": true, "kinetic_energy": "O 86%", "motion": "bends Si₃O₉ groups"}, {"frequency_cm-1": 303, "symmetry": "E1u (⊥ c)", "relative_intensity": 13, "raman_active": false, "kinetic_energy": "O 75%", "motion": "bends Si₃O₉ groups"}, {"frequency_cm-1": 345, "symmetry": "Ag", "relative_intensity": null, "raman_active": true, "kinetic_energy": "O 66%, Si 34%", "motion": "bends Si₃O₉ groups"}, {"frequency_cm-1": 346, "symmetry": "Bu", "relative_intensity": null, "raman_active": false, "kinetic_energy": "O 75%, Si 24%", "motion": "bends Si₃O₉ groups"}, {"frequency_cm-1": 352, "symmetry": "Bg", "relative_intensity": null, "raman_active": false, "kinetic_energy": "O 100%", "motion": "bends Si₃O₉ groups"}, {"frequency_cm-1": 364, "symmetry": "E2u", "relative_intensity": null, "raman_active": false, "kinetic_energy": "O 89%", "motion": "bends Si₃O₉ groups"}, {"frequency_cm-1": 366, "symmetry": "Au (∥ c)", "relative_intensity": 2, "raman_active": false, "kinetic_energy": "O 97%", "motion": "bends Si₃O₉ groups"}, {"frequency_cm-1": 371, "symmetry": "E1g", "relative_intensity": null, "raman_active": true, "kinetic_energy": "O 91%", "motion": "bends Si₃O₉ groups"}, {"frequency_cm-1": 383, "symmetry": "E1u (⊥ c)", "relative_intensity": 19, "raman_active": false, "kinetic_energy": "O 87%", "motion": "bends Si₃O₉ groups"}, {"frequency_cm-1": 390, "symmetry": "E2g", "relative_intensity": null, "raman_active": true, "kinetic_energy": "O 92%", "motion": "bends Si₃O₉ groups"}, {"frequency_cm-1": 416, "symmetry": "E2g", "relative_intensity": null, "raman_active": true, "kinetic_energy": "O 63%, Si 37%", "motion": "bends Si₃O₉ groups"}, {"frequency_cm-1": 438, "symmetry": "E1u (⊥ c)", "relative_intensity": 19, "raman_active": false, "kinetic_energy": "O 54%, Si 35%", "motion": "bends Si₃O₉ groups"}, {"frequency_cm-1": 475, "symmetry": "Bu", "relative_intensity": null, "raman_active": false, "kinetic_energy": "O 74%, Si 26%", "motion": "bends Si₃O₉ groups"}, {"frequency_cm-1": 478, "symmetry": "Ag", "relative_intensity": null, "raman_active": true, "kinetic_energy": "O 76%, Si 24%", "motion": "bends Si₃O₉ groups"}, {"frequency_cm-1": 510, "symmetry": "E1g", "relative_intensity": null, "raman_active": true, "kinetic_energy": "O 66%, Si 34%", "motion": "bends Si₃O₉ groups"}, {"frequency_cm-1": 537, "symmetry": "E2u", "relative_intensity": null, "raman_active": false, "kinetic_energy": "O 55%, Si 35%", "motion": "bends Si₃O₉ groups"}, {"frequency_cm-1": 556, "symmetry": "Ag", "relative_intensity": null, "raman_active": true, "kinetic_energy": "O 90%", "motion": "bends Si₃O₉ groups"}, {"frequency_cm-1": 560, "symmetry": "Bu", "relative_intensity": null, "raman_active": false, "kinetic_energy": "O 92%", "motion": "bends Si₃O₉ groups"}, {"frequency_cm-1": 566, "symmetry": "Au (∥ c)", "relative_intensity": 3, "raman_active": false, "kinetic_energy": "O 62%, Si 31%", "motion": "bends Si₃O₉ groups"}, {"frequency_cm-1": 581, "symmetry": "Bg", "relative_intensity": null, "raman_active": false, "kinetic_energy": "O 71%, Si 28%", "motion": "bends Si₃O₉ groups"}, {"frequency_cm-1": 621, "symmetry": "Ag", "relative_intensity": null, "raman_active": true, "kinetic_energy": "Si 61%, O 39%", "motion": "stretches Si–O symmetrically"}, {"frequency_cm-1": 627, "symmetry": "Bu", "relative_intensity": null, "raman_active": false, "kinetic_energy": "Si 59%, O 36%", "motion": "stretches Si–O symmetrically"}, {"frequency_cm-1": 724, "symmetry": "E2g", "relative_intensity": null, "raman_active": true, "kinetic_energy": "Si 62%, O 38%", "motion": "stretches Si–O"}, {"frequency_cm-1": 726, "symmetry": "E1u (⊥ c)", "relative_intensity": 37, "raman_active": false, "kinetic_energy": "Si 64%, O 36%", "motion": "stretches Si–O"}, {"frequency_cm-1": 930, "symmetry": "E2g", "relative_intensity": null, "raman_active": true, "kinetic_energy": "O 70%, Si 30%", "motion": "stretches Si–O"}, {"frequency_cm-1": 939, "symmetry": "Bu", "relative_intensity": null, "raman_active": false, "kinetic_energy": "O 80%, Si 20%", "motion": "stretches Si–O antisymmetrically"}, {"frequency_cm-1": 940, "symmetry": "Ag", "relative_intensity": null, "raman_active": true, "kinetic_energy": "O 80%, Si 20%", "motion": "stretches Si–O antisymmetrically"}, {"frequency_cm-1": 960, "symmetry": "E1u (⊥ c)", "relative_intensity": 100, "raman_active": false, "kinetic_energy": "O 72%, Si 28%", "motion": "stretches Si–O"}, {"frequency_cm-1": 997, "symmetry": "E1g", "relative_intensity": null, "raman_active": true, "kinetic_energy": "O 59%, Si 41%", "motion": "stretches Si–O antisymmetrically"}, {"frequency_cm-1": 1011, "symmetry": "E2g", "relative_intensity": null, "raman_active": true, "kinetic_energy": "O 88%", "motion": "stretches Si–O"}, {"frequency_cm-1": 1013, "symmetry": "E1u (⊥ c)", "relative_intensity": 28, "raman_active": false, "kinetic_energy": "O 89%", "motion": "stretches Si–O"}, {"frequency_cm-1": 1023, "symmetry": "Au (∥ c)", "relative_intensity": 93, "raman_active": false, "kinetic_energy": "O 59%, Si 41%", "motion": "stretches Si–O antisymmetrically"}, {"frequency_cm-1": 1030, "symmetry": "Bu", "relative_intensity": null, "raman_active": false, "kinetic_energy": "O 73%, Si 26%", "motion": "stretches Si–O"}, {"frequency_cm-1": 1034, "symmetry": "E2u", "relative_intensity": null, "raman_active": false, "kinetic_energy": "O 62%, Si 38%", "motion": "stretches Si–O antisymmetrically"}, {"frequency_cm-1": 1062, "symmetry": "Ag", "relative_intensity": null, "raman_active": true, "kinetic_energy": "O 75%, Si 25%", "motion": "stretches Si–O symmetrically"}, {"frequency_cm-1": 1162, "symmetry": "Bg", "relative_intensity": null, "raman_active": false, "kinetic_energy": "O 62%, Si 38%", "motion": "stretches Si–O antisymmetrically"}]}, "ground_state": {"method": "r²SCAN", "program": "dft", "energy_above_hull_meV_per_atom": 0, "magnetic_order": "none"}, "notes_on_the_results": {"notes": ["The second strongest line, at 1023 cm⁻¹, is 93% as strong as the strongest, so a small error could make them change places.", "The Born charges, as means over directions and each element's atoms, are 1.26 for Rb, 4.18 for Sn, 3.20 for Si and −1.81 for O. A line's dipole needn't follow from the mean Born charges, since their principal values run from −2.87 to −1.19 for O."]}, "run_times": {"this_property": ["r²SCAN DFPT Γ-point phonons, permittivity and Born charges with their ground state (30 atoms, 48 k-points, further k-points of its own for the field's response): 51 s on 16 vCPUs (AMD EPYC)."]}}